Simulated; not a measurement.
{"series": "Sharp joins with Al3Zr(114)", "what_changes": "the other conductor, and with it the match of the lattices", "about": "These values are gathered from the members' own records, and the series may have further members that aren't given here. A pair of members is compared in the methods that have both. The methods disagree on it if two put it in opposite orders, each by more than any stated margin, and it's otherwise too close to tell if one is within that margin. Signs are counted likewise. A percentage is null where the mean size is within the margin. Agreement between methods doesn't show that they're right.", "quantities": [{"quantity": "the specific resistance at 300 K, in fΩ m²", "methods_and_checks": [{"for": ["Cu(111)", "Ir(111)", "Mo(110)", "Ru(0001)", "W(110)"], "about": "Landauer transmission at zero bias between perfect leads, by plane-wave DFT, with every method on one structure. The value is 1/G − (1/G₁ + 1/G₂)/2, where G₁ and G₂ are the ballistic conductances of the two leads alone. This method missed its lab check. On sharp joins of 27 pairs of elemental metals, the main method differed from the resistances measured in cold, mostly sputtered multilayers by a factor of 1.8 on average, with 16 too high, and several off by over threefold. A magnet counted by a quarter of the sum of its two spins' resistances. Without the 4 pairs that mix most in those samples the mean factor was 1.6. Where two pairs' measurements differ by over 75%, it ordered them rightly 83% of the time. Through a layer of h-BN it was many orders of magnitude under the one measurement, whose transferred sheet may not have been in clean contact. We found no usable measurement for a conducting liner, a residue or a compound's join."}, {"for": ["Co(0001)"], "about": "Landauer transmission at zero bias between perfect leads, by plane-wave DFT, with every method on one structure. The value is 1/G − (1/G₁ + 1/G₂)/2, where G₁ and G₂ are the ballistic conductances of the two leads alone. In a magnet each spin's resistance is found alone, and the two are combined in parallel. This method missed its lab check. On sharp joins of 27 pairs of elemental metals, the main method differed from the resistances measured in cold, mostly sputtered multilayers by a factor of 1.8 on average, with 16 too high, and several off by over threefold. A magnet counted by a quarter of the sum of its two spins' resistances. Without the 4 pairs that mix most in those samples the mean factor was 1.6. Where two pairs' measurements differ by over 75%, it ordered them rightly 83% of the time. Through a layer of h-BN it was many orders of magnitude under the one measurement, whose transferred sheet may not have been in clean contact. We found no usable measurement for a conducting liner, a residue or a compound's join."}], "members": [{"member": "Cu(111)", "note": "22:2 cells of Cu:Al3Zr, with their closest rows 7° apart and strains of up to 2.1%. Other forms, in r²SCAN: 1.67 (0.02 J/m² higher).", "r²SCAN": 1.73, "PBEsol": 1.7, "LAK": 1.74}, {"member": "Co(0001)"}, {"member": "Ir(111)", "note": "28:3 cells of Ir:Al3Zr, with their closest rows 13° apart and strains of up to 1.4%.", "r²SCAN": 1.95, "PBEsol": 1.91, "LAK": 1.98, "PBEsol+SOC": 1.91}, {"member": "Mo(110)", "note": "16:2 cells of Mo:Al3Zr, with their closest rows 15° apart and strains of up to 1.9%. Other forms, in r²SCAN: 2.27 (0.01 J/m² higher).", "r²SCAN": 2.07, "PBEsol": 2.01, "LAK": 2.13}, {"member": "Ru(0001)", "note": "28:3 cells of Ru:Al3Zr, with their closest rows 13° apart and strains of up to 1.1%. Other forms, in r²SCAN: 1.92 (0.02 J/m² higher).", "r²SCAN": 1.94, "PBEsol": 1.91, "LAK": 1.95}, {"member": "W(110)", "note": "16:2 cells of W:Al3Zr, with their closest rows 15° apart and strains of up to 1.6%. Other forms, in r²SCAN: 2.8 (0.02 J/m² higher).", "r²SCAN": 2.68, "PBEsol": 2.44, "LAK": 3.02, "PBEsol+SOC": 2.67}]}, {"quantity": "the work of adhesion (the least, where several interfaces were parted), in J/m²", "methods_and_checks": ["Plane-wave DFT, at 0 K, with the other methods as single points. Works of adhesion missed our lab check, on 12 similar pairs, nearly all with Cu. Clean cells at 0 K differed from the measurements, most of which were made hot, by 99% of their size on average (10 too high)."], "members": [{"member": "Cu(111)", "note": "22:2 cells of Cu:Al3Zr, with their closest rows 7° apart and strains of up to 2.1%.", "r²SCAN": 2.69, "PBEsol": 2.88, "RPBE": 2.12}, {"member": "Co(0001)"}, {"member": "Ir(111)", "note": "28:3 cells of Ir:Al3Zr, with their closest rows 13° apart and strains of up to 1.4%.", "r²SCAN": 4.17, "PBEsol": 4.33, "RPBE": 3.52}, {"member": "Mo(110)", "note": "16:2 cells of Mo:Al3Zr, with their closest rows 15° apart and strains of up to 1.9%.", "r²SCAN": 3.53, "PBEsol": 3.68, "RPBE": 3.0}, {"member": "Ru(0001)", "note": "28:3 cells of Ru:Al3Zr, with their closest rows 13° apart and strains of up to 1.1%.", "r²SCAN": 3.85, "PBEsol": 4.07, "RPBE": 3.26}, {"member": "W(110)", "note": "16:2 cells of W:Al3Zr, with their closest rows 15° apart and strains of up to 1.6%.", "r²SCAN": 3.82, "PBEsol": 3.94, "RPBE": 3.27}]}]}